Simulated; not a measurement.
{"formula": "Ti3PtN", "space_group": "I4/mcm", "property": "orbital make-up of the electronic states", "method": {"name": "r²SCAN, with Löwdin's projections of the states", "program": "our DFT code", "known_error": "In our tests on 61 crystals, our DFT code and VASP agreed within 0.05 eV on a centre and 1 point on a share nine times in ten, but another choice of orbitals often changes a share by 10 to 60% of itself, and typically moves a centre by 0.1 eV, or by 0.3 for an early metal's d and 0.7 for a metal's p."}, "notes": ["Our DFT code projects the states on free atoms' orbitals, made orthogonal by Löwdin's method, and our own script averages over energy, so counts and shares are approximate.", "A shell's centre is the mean energy of the middle 80% of its filled states, over all its element's atoms, and its marks are the means around their 10% and 90% points. Its count includes its share of the bonds, so a formally empty shell has one too.", "What a shell has below the lowest energy that is counted, as in the 2s bands of N, O and F, is left out, so its count can be short.", "Energies are from the Fermi level, and states are counted down to −12 eV. A shell may have gaps between its marks, so its centre is a mean and needn't be a level. Weight in a distant band can pull a mark far out, and the centre too.", "Densities of states are of both spins, and are converged to about 5%, except beside narrow peaks and in dips. Those at the Fermi level are averaged over about 0.1 eV, so beside a steep edge they take in its tail.", "The rest of the states lies in shells that aren't named, such as most elements' outer s, or in no orbital, as between the atoms. Most metals' empty p shells aren't projected on, so their neighbours' counts and shares take in part of that weight.", "These states are calculated without spin–orbit coupling, which would split Pt 5d."], "values": {"filled_shells": {"Ti 3d": {"electrons_per_atom": 2.7, "centre_eV": -2.5, "lower_mark_eV": -5.8, "upper_mark_eV": -0.4}, "Pt 5d": {"electrons_per_atom": 8.8, "centre_eV": -4.08, "lower_mark_eV": -4.9, "upper_mark_eV": -2.9}, "N 2p": {"electrons_per_atom": 4.2, "centre_eV": -5.57, "lower_mark_eV": -6.9, "upper_mark_eV": -3.8}}, "states_at_the_fermi_level_per_eV_per_atom": 0.48, "mean_states_per_eV_per_atom_in_ranges_from_the_fermi_level": {"−1.5 to 0 eV": 0.69, "−0.3 to 0 eV": 0.49, "0 to 0.3 eV": 0.97, "0 to 1.5 eV": 1.0}, "shares_at_the_fermi_level_percent": {"Ti 3d": 86, "Pt 5d": 9, "N 2p": 1, "the rest": 3}, "states_at_the_fermi_level_per_eV_per_atom_of_its_element": {"Ti 3d": 0.69, "Pt 5d": 0.21, "N 2p": 0.033}}, "structure": {"cell": {"a": 5.736, "c": 8.271}, "sites": [["Ti", "4a", 0, 0, 0.25], ["Ti", "8h", 0.2086, 0.7086, 0], ["Pt", "4b", 0, 0.5, 0.25], ["N", "4c", 0, 0, 0]], "relaxed_in": "r²SCAN", "starting_structure": "a calculated one from the Open Quantum Materials Database"}, "ground_state": {"method": "r²SCAN", "program": "our DFT code", "energy_above_hull_meV_per_atom": 0, "magnetic_order": "none"}, "notes_on_the_results": {"notes": ["Within 1.5 eV of the Fermi level the density of states, per eV and atom and averaged over about 0.1 eV, is highest (1.30) at +0.30 eV. Within 1.5 eV of the Fermi level it is lowest (0.42) at −0.45 eV."]}, "run_times": {"this_property": ["Our DFT code, r²SCAN single point with density of states (10 atoms, 9×9×9 k-mesh, 16×16×16 k-mesh for the density of states): 35 s on 16 vCPUs (Intel Xeon)."]}}